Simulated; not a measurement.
{"formula": "LiNdP4N8", "space_group": "Pnma", "property": "lattice thermal conductivity", "of": {"temperature_K": 300}, "method": {"name": "the phonons' Boltzmann equation with three-phonon, four-phonon and isotope scattering, and wave-like tunnelling between branches, on forces from r²SCAN", "program": "Our DFT code, phono3py 4.13 and FourPhonon 1.3, with our own scripts for the force constants", "known_error": "In our test of r²SCAN near 300 K on 44 crystals that are bonded in three dimensions, it lay typically 13% above single crystals' measured values and 50% above polycrystals', and one in ten was off by a factor of 2."}, "notes": ["The crystal is taken as perfectly ordered, and any mixing of its elements on one kind of site, as in a solid solution, would usually lower the conductivity, and greatly if their masses differ widely.", "The conductivity is a mean over directions, for the perfect lattice as it is at 0 K, whether or not that survives to this temperature.", "The force constants were fitted to the forces in 36 randomly displaced supercells, with Born charges found by perturbation theory in our DFT code with r²SCAN.", "The strongest bonds set the cubic forces' share, which says little of a loosely held atom.", "The carriers' medians are weighted by the heat that each mode carries, and that of the free path needn't be the product of the other two. These medians follow whichever modes still carry the heat, so more scattering can raise them.", "Branches are counted from the lowest at each wavevector.", "The phonons' mesh has 75 wavevectors, and a listed mode's share of the heat is that of all its equivalent wavevectors together. The modes nearest Γ also stand for the longer waves that the mesh misses, so their shares, and those of the lowest frequencies, depend on the mesh.", "Tunnelling between branches is in the conductivity, and is left out of the shares of the heat and of the medians.", "The 4f levels of Nd, which scatter phonons and hold heat in a real crystal, are left out.", "An element's sites are numbered in the order in which the structure lists them.", "Wavevectors q are in the reciprocal axes of the conventional cell.", "Our tests of these vibrations against measurement had no crystal with a partly filled 4f shell in the core.", "The remaining notes are on the crystal's structure and ground state.", "Nd is calculated as trivalent, with its 4f electrons held in the core, so their moment and levels are left out. Its PAW file is pslibrary's, regenerated with an added f projector that was set by agreement with VASP.", "The gap in r²SCAN is usually too narrow, but the 4f levels that are left out, above all Pr's and Tb's, can really lie inside a wide gap, and make the real one narrower still."], "caution": "Some of these results are doubtful; see the notes after them.", "structure": {"cell": {"a": 8.745, "b": 7.881, "c": 9.135}, "sites": [["Li", "4c", 0.0531, 0.25, 0.0658], ["Nd", "4c", 0.4138, 0.25, 0.0855], ["P", "8d", 0.0704, 0.5628, 0.1908], ["P", "8d", 0.2289, 0.5591, 0.918], ["N", "4c", 0.199, 0.25, 0.42], ["N", "4c", 0.4766, 0.25, 0.6388], ["N", "8d", 0.0763, 0.5661, 0.8171], ["N", "8d", 0.1296, 0.5571, 0.3593], ["N", "8d", 0.1971, 0.0252, 0.0788]], "relaxed_in": "r²SCAN", "starting_structure": "a calculated one from the Materials Project"}, "values": {"conductivity_W_per_m_K": 9.3, "conductivity_by_axis_W_per_m_K": null, "isotopically_pure_conductivity_W_per_m_K": 9.6, "conductivity_in_100_nm_grains_W_per_m_K": 4.9, "frequency_below_which_heat_is_carried_in_100_nm_grains_cm-1": {"50%": 90, "90%": 362}, "percent_of_heat_by_the_lowest_three_branches_in_100_nm_grains": 51, "lattice_thermal_diffusivity_mm2_per_s": 4.4, "isochoric_heat_capacity_MJ_per_m3_K": 2.1, "heat_carriers": {"median_free_path_nm": 92, "median_speed_km_per_s": 3.9, "median_lifetime_ps": 23, "percent_of_heat_capacity_that_carries_half_the_heat": 0.44}, "frequency_below_which_heat_is_carried_cm-1": {"50%": 72, "90%": 277}, "percent_of_heat_by_frequency_cm-1": {"0 to 50": 20, "50 to 100": 54, "100 to 150": 7, "150 to 200": 5, "200 to 250": 2, "250 to 300": 3, "300 to 350": 3, "350 to 400": 1, "over 400": 4}, "percent_of_heat_by_branch": {"1": 26, "2": 34, "3": 13, "4": 0, "5": 0, "6": 0, "7 to 168": 26}, "modes_that_carry_the_most_heat": [{"branch": 2, "at": "q = (1/5, 0, 0)", "equivalent_wavevectors": 2, "frequency_cm-1": 40, "speed_km_per_s": 4.9, "lifetime_ps": 140, "percent_of_heat": 9.3}, {"branch": 3, "at": "q = (1/5, 0, 0)", "equivalent_wavevectors": 2, "frequency_cm-1": 60, "speed_km_per_s": 7.4, "lifetime_ps": 36, "percent_of_heat": 5.4}, {"branch": 2, "at": "q = (1/5, 1/5, 0)", "equivalent_wavevectors": 4, "frequency_cm-1": 57, "speed_km_per_s": 4.5, "lifetime_ps": 42, "percent_of_heat": 4.6}, {"branch": 2, "at": "q = (0, 0, 1/3)", "equivalent_wavevectors": 2, "frequency_cm-1": 60, "speed_km_per_s": 4.2, "lifetime_ps": 47, "percent_of_heat": 4.2}, {"branch": 1, "at": "q = (1/5, 1/5, 0)", "equivalent_wavevectors": 4, "frequency_cm-1": 57, "speed_km_per_s": 4.6, "lifetime_ps": 35, "percent_of_heat": 4.1}, {"branch": 3, "at": "q = (0, 1/5, 0)", "equivalent_wavevectors": 2, "frequency_cm-1": 74, "speed_km_per_s": 7.4, "lifetime_ps": 23, "percent_of_heat": 4.0}, {"branch": 1, "at": "q = (0, 1/5, 0)", "equivalent_wavevectors": 2, "frequency_cm-1": 37, "speed_km_per_s": 4.1, "lifetime_ps": 73, "percent_of_heat": 3.9}, {"branch": 2, "at": "q = (1/5, 0, 1/3)", "equivalent_wavevectors": 4, "frequency_cm-1": 67, "speed_km_per_s": 4.0, "lifetime_ps": 29, "percent_of_heat": 3.5}], "heat_capacity_weighted_anharmonic_linewidth_percent_of_frequency": 0.78, "cubic_forces_at_classical_thermal_displacements_percent_of_harmonic": 12, "four_phonon_percent_of_heat_carrying_phonons_scattering": 4, "tunnelling_percent_of_conductivity": 6}, "ground_state": {"method": "r²SCAN", "program": "our DFT code", "energy_above_hull_meV_per_atom": 0, "magnetic_order_without_4f_moments": "none"}, "notes_on_the_results": {"notes": ["The values by direction aren't settled, since the mesh of phonons is too coarse for them.", "The conductivity would be 4% higher without four-phonon scattering, and unchanged in the relaxation-time approximation.", "Our own correction for the longest sound waves, which phono3py's mesh samples poorly, gives 18% of the conductivity.", "The grains' walls are taken to scatter every phonon. The conductivity in grains includes 0.52 W/(m K) of tunnelling, which was calculated again with the walls' scattering added to the modes' widths.", "Tunnelling isn't calculated again for the mean values without four-phonon scattering and with one isotope of each element, but is held at 0.52 W/(m K).", "By the fitted force constants, the lowest optical mode at Γ is 95 cm⁻¹, with 43% of its kinetic energy on N (27% on N4), 29% on Nd and 28% on P (17% on P2 and 11% on P1); and the lowest mode of the waves that double the cell, at q = (1/2, 0, 0), is 73 cm⁻¹, moving the atoms mostly along b, with 66% of its kinetic energy on Nd, 17% on P and 16% on N. A mode can be low because its atoms are heavy, so these shares needn't show which atom is held most loosely.", "A separate calculation of its harmonic spectrum, by frozen waves, found no imaginary mode at its own wavevectors."]}, "run_times": {"this_property": ["Drawing of randomly displaced supercells: 5 s on 4 vCPUs (AMD EPYC).", "Our DFT code, r²SCAN single point, 40 runs: from 9 s (224 atoms, 1 k-point) to 80 s (280 atoms, 4 k-points) on 16 vCPUs, summing to 17 min.", "Our DFT code, r²SCAN DFPT permittivity and Born charges with their ground state (56 atoms, 3×3×3 k-mesh, 4×4×4 k-mesh for the field's response in a reduced basis): 6.0 min on 16 vCPUs (AMD EPYC).", "phono3py and FourPhonon, phonon Boltzmann transport with three-phonon scattering and randomly sampled four-phonon processes, after a fit of force constants to given forces (56 atoms, 75 three-phonon q-points): 14 min on 16 vCPUs (AMD EPYC).", "Together these used 9.9 vCPU-hours."]}}